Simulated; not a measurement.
{"material": "amorphous Ge₂₄Te₄₄Se₃₂", "family": "selector and phase-change alloys", "design": {"base": "Te", "second": "Se", "second_percent": 32, "third": "Ge", "third_percent": 24, "fourth": null, "fourth_percent": 0}, "nominal_atomic_percent": {"Ge": 24.0, "Se": 32.0, "Te": 44.0}, "method": "One cell of this glass, which learned potentials quenched from the melt and DFT then relaxed. One cell's values scatter about the glass's. The melts were cooled under a load, which was chosen to bring six trial glasses near their measured densities. So fast a quench leaves more disorder than a real glass has, and the composition may really crystallise or unmix. VASP then calculated the cells in r²SCAN+rVV10 at one k-point, without spin. A cell counts as relaxed if no force is over 0.15 eV/Å. A learned potential proposes how the ions follow a strain or a field, and directions in which it slides are pinned. That can leave one cell's modulus a fifth too high. The moduli are Voigt's averages, an upper bound. Neighbours are counted within 0.4 Å of the sum of their covalent radii but not across four-membered rings, and their means are over the atoms. The mean bond length averages each kind of bond's median. The formation energy is from the elements' crystals and molecules, whose runs had their own cutoff and k-meshes, with no correction. The electrons' responses are plain r²SCAN's. The spectrum is of independent electrons on a finer mesh, with the empty bands raised by HSE06's shift. Tauc's line is fitted where α is 100,000 to 400,000 per cm. The index is at 1550 nm, from that spectrum alone. The index leaves out the defects' absorption, below the Tauc gap or under 0.25 eV in r²SCAN. A nearly gapless cell's index can be a fifth from the others'.", "check_against_measurements": {"summary": "Against measurements on chalcogenide films and glasses, this method's mean error, and its root-mean-square error in a change, were: density 3% low and 4% (32 cases, and 1 with no value); Young's modulus 14% low and 20% (32 cases); index 7% high and 11% (18 cases); dielectric constant κ 4% high and 24% (8 cases, and 2 with no value); Tauc gap 22% low and 29% (27 cases). Over amorphous materials of all sorts, they were 1% high and 2% for 50 bond lengths, and 1% high and 13% for 53 coordination numbers. Between like materials the Tauc gap did no better than predicting no change. There were too few cases to judge dielectric constant κ. No formation energy or thermal conductivity was compared.", "properties": {"density": {"bar": "met", "least_change_taken_as_resolved": "10%"}, "Young's modulus": {"bar": "missed, with an error in a change of 20%, against a bar of 13% and 44% for predicting no change", "least_change_taken_as_resolved": "22%"}, "refractive index": {"bar": "missed, with an error in a change of 11%, against a bar of 3.5% and 22% for predicting no change", "least_change_taken_as_resolved": "13%"}, "mean bond length": {"bar": "missed, with an error in a change of 2.7% among films, against a bar of 2% and 22% for predicting no change", "least_change_taken_as_resolved": "4%"}, "mean coordination number": {"bar": "missed, with an error in a change of 13% (15% among films), against a bar of 10% and 69% for predicting no change", "least_change_taken_as_resolved": "17%"}}, "failed": {"Tauc gap, between like materials": "an error in a change of 29%, against a bar of 9% and 24% for predicting no change"}}, "atoms_in_the_cell": {"Ge": 24, "Se": 32, "Te": 44}, "density_g_per_cm3": 4.772, "youngs_modulus_gpa": 15.713, "mean_coordination": 2.52, "mean_bond_length_angstrom": 2.54, "formation_energy_ev_per_atom": -0.053, "bulk_modulus_gpa": 12.243, "shear_modulus_gpa": 6.109, "failures": [], "structure_from_the_learned_potential": {"cubic_cell_side_angstrom": 15.113, "positions_angstrom": {"Ge": [[10.78, 10.304, 14.985], [1.274, 10.992, 3.238], [0.111, 7.621, 3.477], [2.277, 14.789, 12.01], [11.595, 0.755, 6.411], [2.174, 1.345, 0.07], [3.358, 11.448, 11.53], [13.93, 3.293, 4.864], [10.278, 2.286, 0.814], [5.447, 9.506, 13.573], [2.173, 13.45, 5.572], [3.648, 13.532, 8.623], [10.765, 11.406, 9.58], [7.607, 8.381, 1.044], [12.011, 10.402, 12.814], [10.135, 5.485, 0.688], [4.666, 4.044, 4.76], [13.917, 6.781, 6.011], [1.341, 3.214, 12.135], [13.083, 7.754, 0.538], [3.028, 5.936, 10.503], [8.697, 11.5, 7.238], [1.916, 1.845, 3.753], [0.752, 13.724, 2.172]], "Se": [[3.097, 2.428, 5.707], [2.421, 6.807, 8.327], [1.022, 6.322, 5.241], [1.268, 11.251, 5.598], [1.693, 14.44, 7.644], [11.817, 9.351, 1.785], [4.007, 15.069, 10.412], [0.598, 14.907, 4.343], [3.705, 0.136, 13.848], [14.225, 6.184, 1.888], [11.656, 6.497, 14.208], [8.894, 12.839, 9.223], [12.504, 12.736, 12.572], [10.687, 10.161, 7.545], [13.615, 7.029, 8.324], [12.43, 5.123, 5.188], [1.972, 3.575, 14.434], [14.352, 11.913, 2.372], [0.313, 3.375, 2.969], [10.34, 9.804, 11.258], [1.822, 8.875, 2.417], [11.269, 3.993, 2.151], [3.115, 9.563, 12.949], [2.806, 12.501, 2.171], [8.86, 9.128, 14.274], [5.248, 6.697, 10.645], [13.584, 8.794, 4.747], [3.446, 1.235, 2.081], [14.85, 8.921, 14.542], [0.382, 1.078, 11.72], [1.347, 12.645, 12.09], [3.092, 3.528, 10.53]], "Te": [[11.481, 2.987, 12.007], [7.062, 14.561, 1.782], [8.525, 3.703, 14.64], [0.589, 8.489, 8.683], [8.837, 12.779, 4.942], [3.698, 5.494, 2.86], [8.577, 6.144, 11.732], [14.039, 8.958, 12.129], [13.009, 12.643, 10.056], [12.17, 1.558, 14.22], [10.452, 12.761, 0.657], [7.99, 8.635, 5.271], [12.624, 13.488, 6.728], [5.764, 14.213, 7.252], [14.606, 4.946, 11.705], [15.043, 0.034, 0.239], [4.64, 13.571, 4.763], [5.828, 7.171, 14.66], [9.176, 3.094, 8.284], [6.631, 2.788, 3.603], [5.992, 11.611, 15.092], [12.634, 2.375, 8.185], [5.85, 4.297, 1.403], [6.541, 10.088, 7.089], [8.97, 0.858, 6.583], [11.526, 12.466, 4.432], [6.647, 9.9, 11.303], [5.441, 5.146, 7.015], [6.49, 4.413, 11.15], [8.145, 4.912, 6.289], [9.466, 13.727, 13.366], [8.92, 6.805, 2.572], [9.369, 7.165, 7.405], [6.432, 10.26, 2.368], [7.511, 1.111, 11.232], [10.508, 5.668, 9.869], [5.797, 12.462, 11.752], [7.296, 0.238, 14.189], [9.476, 0.559, 2.622], [10.14, 1.014, 10.498], [12.442, 1.334, 4.02], [1.507, 6.737, 12.436], [3.286, 10.947, 8.978], [0.025, 2.588, 7.066]]}}, "structure_relaxed_by_dft": {"cubic_cell_side_angstrom": 15.095, "positions_angstrom": {"Ge": [[10.713, 10.268, 14.968], [1.282, 11.045, 3.217], [0.11, 7.655, 3.411], [2.254, 14.736, 11.999], [11.626, 0.853, 6.46], [2.124, 1.408, 0.091], [3.382, 11.447, 11.615], [13.961, 3.327, 4.849], [10.362, 2.155, 0.746], [5.292, 9.362, 13.673], [2.156, 13.492, 5.584], [3.709, 13.512, 8.645], [10.667, 11.432, 9.544], [7.587, 8.224, 1.118], [11.911, 10.386, 12.787], [10.209, 5.419, 0.584], [4.715, 4.087, 4.723], [13.895, 6.808, 5.965], [1.301, 3.179, 12.098], [13.043, 7.79, 0.495], [2.982, 5.891, 10.451], [8.679, 11.506, 7.131], [1.964, 1.89, 3.774], [0.755, 13.816, 2.154]], "Se": [[3.157, 2.49, 5.717], [2.434, 6.812, 8.283], [1.024, 6.37, 5.192], [1.253, 11.284, 5.581], [1.733, 14.405, 7.702], [11.79, 9.356, 1.797], [4.053, 15.025, 10.456], [0.596, 14.961, 4.382], [3.625, 0.122, 13.872], [14.232, 6.207, 1.808], [11.647, 6.577, 14.081], [8.78, 12.834, 9.126], [12.499, 12.684, 12.554], [10.656, 10.176, 7.508], [13.617, 7.039, 8.296], [12.43, 5.144, 5.096], [2.019, 3.617, 14.356], [14.351, 11.978, 2.351], [0.378, 3.43, 2.971], [10.197, 9.844, 11.221], [1.789, 8.937, 2.325], [11.516, 3.912, 1.886], [2.982, 9.49, 12.942], [2.827, 12.575, 2.186], [8.783, 9.047, 14.325], [5.216, 6.644, 10.58], [13.57, 8.827, 4.688], [3.473, 1.291, 2.066], [14.74, 9.02, 14.431], [0.362, 1.031, 11.682], [1.316, 12.597, 12.088], [3.024, 3.49, 10.447]], "Te": [[11.404, 3.179, 12.024], [7.106, 14.55, 1.869], [8.54, 3.577, 14.618], [0.603, 8.486, 8.65], [8.917, 12.763, 4.838], [3.831, 5.541, 2.813], [8.546, 6.214, 11.897], [13.839, 8.842, 12.058], [12.945, 12.612, 10.02], [11.978, 1.189, 14.013], [10.305, 12.726, 0.562], [8.259, 8.647, 5.196], [12.678, 13.551, 6.792], [5.747, 14.252, 7.207], [14.524, 4.89, 11.717], [14.869, 0.283, 0.377], [4.609, 13.511, 4.755], [5.836, 6.992, 14.64], [9.215, 3.118, 8.381], [6.681, 2.793, 3.638], [5.921, 11.429, 0.124], [12.61, 2.596, 8.172], [5.951, 4.215, 1.331], [6.577, 10.014, 6.894], [9.023, 0.888, 6.652], [11.635, 12.544, 4.454], [6.545, 9.823, 11.436], [5.567, 5.22, 6.926], [6.486, 4.478, 11.296], [8.236, 4.848, 6.182], [9.144, 13.551, 13.245], [8.984, 6.6, 2.561], [9.413, 7.127, 7.31], [6.21, 9.939, 2.482], [7.455, 0.943, 11.243], [10.519, 5.568, 10.074], [5.861, 12.385, 12.082], [7.25, 0.256, 14.269], [9.494, 0.661, 2.728], [10.096, 1.163, 10.555], [12.49, 1.33, 4.034], [1.458, 6.701, 12.387], [3.465, 10.938, 9.036], [0.049, 2.662, 7.066]]}}, "run_times": ["melt and quench on a learned NEP in LAMMPS, and an anneal on PET-MAD-S 1.6, 6 runs (100 atoms): 1,171 to 1,308 s each on 4 vCPUs (AMD EPYC).", "r²SCAN+rVV10 relaxation in VASP, 6 runs (100 atoms): 753 to 2,886 s each on 16 vCPUs (AMD EPYC, Intel Xeon).", "r²SCAN response to a field in VASP, 3 runs (100 atoms): 1,584 to 3,858 s each on 16 vCPUs (AMD EPYC, Intel Xeon).", "r²SCAN+rVV10 force constants in VASP, 3 runs (100 atoms): 652 to 887 s each on 16 vCPUs (AMD EPYC).", "r²SCAN+rVV10 elastic constants in VASP, 6 runs (100 atoms): 837 to 1,919 s each on 16 vCPUs (AMD EPYC).", "HSE06 levels in VASP, 4 runs (100 atoms): 171 to 1,201 s each on 16 vCPUs (AMD EPYC).", "r²SCAN optical spectrum in VASP, 4 runs (100 atoms): 451 to 981 s each on 16 vCPUs (AMD EPYC, Intel Xeon).", "r²SCAN response to a field in VASP, with no result: 97 s on 16 vCPUs (Intel Xeon)."]}